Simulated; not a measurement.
{"formula": "Li6GeBr8", "space_group": "Fm-3m", "property": "refractive index and optical absorption", "method": {"name": "r²SCAN by independent particles, moved to HSE06's gap, without excitons, local fields, phonons or spin–orbit coupling", "program": "dft", "known_error": "In our tests on 54 crystals with direct gaps over 1.2 eV, it missed the refractive index measured below the gap by 3% on average, while Abbe numbers were about a quarter too high, and absorption near the edge was often only half the measured."}, "notes": ["The onsets share the error of HSE06's gap. In our tests on 31 oxides and halides of Zn, Cd, Ga, In, Ge, Sn or Sb, HSE06's gap was nearly always narrower than the measured one, by 0.55 eV on average.", "The remaining notes are on the crystal's structure and ground state.", "The gap of a halide in r²SCAN is typically 25 to 35% too narrow, by our tests."], "structure": {"cell": {"a": 11.068}, "sites": [["Li", "24d", 0, 0.25, 0.25], ["Ge", "4a", 0, 0, 0], ["Br", "8c", 0.25, 0.25, 0.25], ["Br", "24e", 0.2518, 0, 0]], "relaxed_in": "r²SCAN", "starting_structure": "a calculated one from the Alexandria database"}, "values": {"refractive_index_at_long_wavelengths": 1.97, "electronic_permittivity": 3.87, "refractive_index_at_589_nm": 2.03, "abbe_number": 21, "onset_of_direct_absorption_at_1_per_μm_eV": 4.21, "onset_above_band_gap_eV": 0.27, "onset_of_direct_absorption_at_10_per_μm_eV": 4.29, "direct_absorption_at_589_nm_per_μm": 0, "efficiency_of_an_ideal_solar_cell_0.5_μm_thick_by_direct_absorption_percent": 0.0}, "ground_state": {"method": "r²SCAN", "program": "dft", "energy_above_hull_meV_per_atom": 18, "magnetic_order": "none"}, "notes_on_the_results": {"notes": ["Every transition is moved up by 0.53 eV, which makes the least direct gap 4.21 eV, as in HSE06. The band gap in HSE06 is 3.93 eV, and without phonons nothing is absorbed between the two.", "The transition across r²SCAN's least direct gap, at L, is allowed: its Kane energy 2|p|²/m is 1.87 eV, as a mean over polarisations.", "Up to 11 eV, the mean ε₂, smoothed by 0.1 eV, has 5 peaks, of which the lowest in energy and the most prominent are 2.5 at 4.5 eV, 3.9 at 5.0 eV, 4.7 at 6.3 eV and 7.1 at 9.0 eV."]}, "run_times": {"this_property": ["HSE06 single point with band energies (15 atoms, 16 k-points, bands at 2 k-points): 7 s on 16 vCPUs (AMD EPYC).", "r²SCAN single point with independent-particle optics (15 atoms, 4×4×4 k-mesh, 108 bands, k·p interpolation between the k-points): 20 s on 4 vCPUs (AMD EPYC).", "r²SCAN single point with independent-particle optics (15 atoms, 4×4×4 k-mesh, 1 k-point for the optics, 33 empty bands): 7 s on 4 vCPUs (AMD EPYC).", "Together these used 3.7 vCPU-minutes."]}}